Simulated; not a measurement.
{"formula": "GaAl7N8", "space_group": "Cm", "property": "core-level shift in X-ray photoemission", "of": {"line": "N 1s", "reference": "TiN, in space group 225"}, "method": {"name": "r²SCAN without spin–orbit coupling, with a core electron taken out of one atom in a supercell of 64 atoms, and the valence electrons relaxed (ΔSCF). Our own script subtracts the reference crystal's result", "program": "VASP 6.6.1, with our DFT code and pydefect 0.10.1 for a charged supercell's images", "known_error": "In our tests on 31 lines of mostly covalent crystals with a gap and no oxygen or halogen, it missed the measured shifts by 0.3 eV on average, usually too high, and by about 0.9 in diamond, AlN and ZnS, while in ionic oxides most shifts were about 1 eV too high."}, "notes": ["The hole leaves the supercell charged. The screening part includes a correction of +0.55 eV for its periodic images, with the electrons' permittivity of 4.3 to 4.5 that our DFT code gives in r²SCAN.", "Counted from the valence band's top, as the known error's measurements of such crystals are too, a shift tells as much of that top as of the atom's charge. Counted from the Fermi level, as most spectra are, the line would lie higher by up to that top's real distance from the conduction band. The top is r²SCAN's, whose error differs between kinds of state, so a small shift between two crystals with unlike tops may be the functional's.", "The sites of N are numbered as the structure lists them, and a value without a site is the mean over its atoms.", "A positive shift is a higher binding energy than the reference's. The initial-state part is from the level's depth in the ground state, and the screening part is positive where the hole is screened less well than in the reference. Satellites, vibrations and surfaces are left out.", "The level's depth is from the crystal's own cell, and the screening part from two runs of the supercell with the same settings, with the hole and without. There the hole's atom is a species of its own, and the others may have softer PAW files.", "The reference was calculated at its measured structure.", "The remaining notes are on the crystal's structure and ground state.", "The gap in r²SCAN is typically 20 to 30% too narrow, by our tests."], "values": {"binding_energy_from_the_valence_band_top_eV": 394.93, "binding_energy_shift_eV": -2.24, "initial_state_part_eV": -3.77, "screening_part_eV": 1.52, "binding_energy_from_the_valence_band_top_by_site_eV": {"N1": 394.94, "N2": 394.93, "N3": 394.94, "N4": 394.92, "N5": 394.92, "N6": 394.92}, "binding_energy_shift_by_site_eV": {"N1": -2.23, "N2": -2.24, "N3": -2.23, "N4": -2.25, "N5": -2.25, "N6": -2.25}, "initial_state_part_by_site_eV": {"N1": -3.82, "N2": -3.83, "N3": -3.69, "N4": -3.71, "N5": -3.84, "N6": -3.71}, "screening_part_by_site_eV": {"N1": 1.59, "N2": 1.59, "N3": 1.46, "N4": 1.46, "N5": 1.59, "N6": 1.46}, "counted_from": "the valence band's top", "reference_counted_from": "the Fermi level"}, "structure": {"cell": {"a": 10.018, "b": 6.231, "c": 7.364, "beta": 132.88}, "sites": [["Ga", "2a", 0, 0, 0], ["Al", "2a", 0.0854, 0, 0.6667], ["Al", "2a", 0.5012, 0, 0.0005], ["Al", "2a", 0.5827, 0, 0.666], ["Al", "4b", 0.2511, 0.2502, 0.5007], ["Al", "4b", 0.3348, 0.2494, 0.1681], ["N", "2a", 0.3109, 0, 0.0007], ["N", "2a", 0.3929, 0, 0.6667], ["N", "2a", 0.8053, 0, 1], ["N", "2a", 0.8928, 0, 0.6602], ["N", "4b", 0.0613, 0.2506, 0.5007], ["N", "4b", 0.1471, 0.2547, 0.1709]], "relaxed_in": "r²SCAN", "starting_structure": "an ordered model of a disordered alloy, made by putting other elements into a structure from the Materials Project or the Crystallography Open Database and relaxing it with the learned potential PET-OMat"}, "ground_state": {"method": "r²SCAN", "program": "our DFT code", "energy_above_hull_meV_per_atom": 3, "magnetic_order": "none"}, "run_times": {"this_property": ["Our DFT code, r²SCAN DFPT permittivity and Born charges with their ground state (16 atoms, 63 k-points, further k-points of its own for the field's response): 10 s on 16 vCPUs (AMD EPYC).", "pydefect, image-charge correction: 2 s on 4 vCPUs (AMD EPYC).", "Its runs, timed or not, include those on its reference."]}}